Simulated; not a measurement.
{"formula": "Fe13O14", "space_group": "R-3", "property": "band gap", "method": {"name": "HSE06, without phonons or spin–orbit coupling", "program": "dft", "known_error": "In our tests on 44 magnetic insulators of 3d metals, HSE06 missed the measured gap, mostly an edge of absorption, by 0.7 eV on average, and was usually too wide."}, "notes": ["Whether the gap is direct is left open, since the calculated cell is nearly 14 copies of a smaller one, whose bands it folds together.", "HSE06 can hold up moments and open a false gap in a compound that is really a metal, as many with one d electron or a mixed valence are.", "The remaining notes are on the crystal's structure and ground state.", "r²SCAN+U can choose the wrong magnetic order, or give one to a crystal that really has none."], "caution": "Some of these results are doubtful; see the notes after them.", "structure": {"cell": {"a": 8.015, "c": 15.023}, "sites": [["Fe", "3a", 0, 0, 0], ["Fe", "18f", 0.0545, 0.2297, 0.6613], ["Fe", "18f", 0.0474, 0.2479, 0.1678], ["O", "6c", 0, 0, 0.2416], ["O", "18f", 0.0416, 0.2256, 0.918], ["O", "18f", 0.0456, 0.2606, 0.4116]], "relaxed_in": "r²SCAN+U (U = 2.5 eV on Fe)", "starting_structure": "a calculated one from the Materials Project"}, "values": {"band_gap_eV": 0.86, "gap_type": null, "least_direct_gap_eV": null, "sizes_of_the_largest_moments_within_atomic_spheres_μB": {"Fe": 4.01}}, "ground_state": {"method": "r²SCAN+U", "program": "dft", "energy_above_hull_meV_per_atom": 42, "band_gap_eV": 0.0, "magnetic_order": "ferrimagnetic"}, "notes_on_the_results": {"notes": ["HSE06's state is the lower of two that were found with the d or f orbitals filled differently, by 4 meV per atom.", "The structure was relaxed as a metal's, since r²SCAN+U leaves it no gap.", "The remaining notes are on the crystal's structure and ground state.", "The lowest calculated mixture of competing phases rests on the fitted energy of Fe, with which that metal's compounds are usually off by 0.1 eV for each of its atoms, and seldom by over 0.3. Alloys and other metal-rich compounds of Fe are left out in r²SCAN+U, and one of them might lower the mixture.", "The ground state's Fermi level lies less than 0.1 eV below a gap of about 1.1 eV, with 1 hole between them for every 27 atoms.", "The crystal comes out as a metal with its U, which suits insulators: a U favours moments, and an order of charges or orbitals that would open a gap can be missed."]}, "run_times": {"this_property": ["HSE06 single point with band energies, 3 runs (27 atoms, 4×4×4 k-mesh, spin-polarised): from 6.8 min to 77 min (both of those: bands at 3 k-points) on 32 vCPUs (AMD EPYC), summing to 2.3 h.", "PBEsol+U single point, 2 runs (27 atoms, 16 k-points, spin-polarised): 13 to 33 s each on 4 vCPUs (AMD EPYC).", "PBEsol+U search for the lowest filling of the orbitals (27 atoms, 16 k-points, spin-polarised, light settings): 5.0 min on 16 vCPUs (AMD EPYC).", "Together these used 76 vCPU-hours."]}}